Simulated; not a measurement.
{"formula": "Y2Cu4P5", "space_group": "I4/mmm", "property": "plasma frequency and Fermi velocity", "method": {"name": "r²SCAN", "program": "The DFT code and BoltzTraP2 26.3.1", "known_error": "In our tests on 28 metals, its plasma frequencies missed the measured ones by 13% in the median and were mostly too high, most of all in the magnets Fe and FeSn, at 1.7 and 2.6 times the measured."}, "notes": ["BoltzTraP2 interpolated the bands from 1872 irreducible k-points. The sums over the Fermi surface are at 300 K, without spin–orbit coupling. The plasma frequency is Drude's, unscreened. All electrons are taken to have one mean free path λ, which isn't calculated. Correlations that make electrons heavier are left out."], "values": {"plasma_frequency_eV": 3.95, "rms_fermi_velocity_1e5_m_per_s": 6.26, "resistivity_times_mean_free_path_1e-16_ohm_m2": 22.0, "lowest_plasma_frequency_eV": 1.23, "highest_plasma_frequency_eV": 4.76, "resistivity_times_mean_free_path_along_best_axis_1e-16_ohm_m2": 15.4, "resistivity_times_mean_free_path_along_worst_axis_1e-16_ohm_m2": 159}, "structure": {"cell": {"a": 3.766, "c": 24.821}, "sites": [["Y", "4e", 0, 0, 0.1602], ["Cu", "8g", 0, 0.5, 0.0555], ["P", "2a", 0, 0, 0], ["P", "4d", 0, 0.5, 0.25], ["P", "4e", 0, 0, 0.3862]], "relaxed_in": "r²SCAN", "starting_structure": "a calculated one, made by putting other elements into a structure from the Materials Project or the Crystallography Open Database and relaxing it with the learned potential PET-OMat"}, "ground_state": {"method": "r²SCAN", "program": "dft", "energy_above_hull_meV_per_atom": 42, "magnetic_order": "none"}, "notes_on_the_results": {"notes": ["The plasma frequency is 4.76 eV in the ab plane and 1.23 along c, with a root mean square of 3.95. On their own k-mesh, these sums have 0.24 states per eV and atom at the Fermi level.", "The resistivity times λ is 15.4 × 10⁻¹⁶ Ω m² in the ab plane and 159 along c, with a harmonic mean of 22.0."]}, "run_times": {"this_property": ["r²SCAN single point with band energies (11 atoms, 256 k-points, bands at 51 k-points): 20 s on 4 vCPUs (AMD EPYC).", "r²SCAN single point with band energies, 9 runs (11 atoms, 256 k-points): from 9 s (bands at 132 k-points) to 24 s (bands at 858 k-points) on 16 vCPUs (AMD EPYC), summing to 2.6 min.", "BoltzTraP2, band interpolation and Boltzmann transport, 5 runs (11 atoms, 5 bands): from 6 s (51 irreducible k-points) to 36 s (1,872 irreducible k-points) on 4 vCPUs (AMD EPYC), summing to 68 s.", "Together these used 47 vCPU-minutes."]}}